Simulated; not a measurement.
{"formula": "KNa2InCl6", "space_group": "R3", "property": "spin–orbit splittings at the band edges", "method": {"name": "r²SCAN with spin–orbit coupling", "program": "dft", "known_error": "In our tests on 11 semiconductors with no atom heavier than tellurium, r²SCAN's split-off energies were typically 5% under the measured ones (in Carrier and Wei, arXiv:cond-mat/0403409), while its gaps are usually too narrow, and its spin splittings have had only one test against measurement (Sakano et al., arXiv:1205.3005)."}, "notes": ["The bands, and so the gap, were made self-consistent with spin–orbit coupling, with no atom moved.", "Coordinates of k are in the reciprocal axes of the conventional cell.", "The remaining notes are on the crystal's structure and ground state.", "The gap of a halide in r²SCAN+rVV10 is typically 25 to 35% too narrow, by our tests."], "structure": {"cell": {"a": 6.955, "c": 18.922}, "sites": [["K", "3a", 0, 0, 0], ["Na", "3a", 0, 0, 0.1956], ["Na", "3a", 0, 0, 0.7109], ["In", "3a", 0, 0, 0.5172], ["Cl", "9b", 0.0315, 0.3554, 0.1118], ["Cl", "9b", 0.0702, 0.7063, 0.2681]], "relaxed_in": "r²SCAN+rVV10", "starting_structure": "a calculated one from the Alexandria database"}, "values": {"r²SCAN_gap_without_the_coupling_eV": 4.44, "r²SCAN_gap_with_the_coupling_eV": 4.42, "valence_top_at": "near k = (0.06, 0.33, 0.89)", "conduction_bottom_at": "Γ", "valence_spin_splitting_meV": 26, "valence_spin_splitting_coefficient_α_eV_Å": 0.11, "conduction_spin_splitting_meV": 0, "conduction_spin_splitting_coefficient_α_eV_Å": "under 0.05"}, "ground_state": {"method": "r²SCAN+rVV10", "program": "dft", "energy_above_hull_meV_per_atom": 29, "magnetic_order": "none"}, "notes_on_the_results": {"notes": ["Without the coupling, neither edge is a threefold level that lies clear of the other bands, so no split-off energy is given.", "Spins at the valence edge: the band's two branches lie 26 meV apart. The edge lies 0.158 Å⁻¹ from the zone-boundary point k = (0, 0.5, 1), where time reversal makes them meet, and 12 meV higher than the band there. Near that point they part by 2αk, with a linear coefficient α of 0.11 eV Å roughly along [1 3 0] and next to nothing across it. The spins keep mostly to one axis, along [3 3 1]. Their component along it makes up 99% of their squared length, with each direction of k weighted by its splitting squared. The points that are equivalent to it, or nearly, have other axes, and over them all the share is 45%. Rashba's pattern makes up 25% of the spins' squared length, with the same weights.", "Spins at the conduction edge: the band's two branches lie within 1 meV of each other. Near Γ they have no splitting that is linear in k, or one with a coefficient under 0.05 eV Å."]}, "run_times": {"this_property": ["r²SCAN single point, 2 runs (10 atoms): 9 s (50 k-points) and 21 s (162 k-points) on 4 vCPUs (Intel Xeon).", "r²SCAN single point with band energies, 2 runs (10 atoms, 50 k-points): 14 s (bands at 26 k-points) and 18 s (bands at 41 k-points) on 4 vCPUs (Intel Xeon).", "r²SCAN+SOC single point with band energies (10 atoms, 50 k-points, with a search for the band edges over many further k-points): 31 s on 16 vCPUs (Intel Xeon).", "Together these used 12 vCPU-minutes."]}}